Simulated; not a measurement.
{"formula": "CrHfSe4", "space_group": "P2/m", "property": "one free layer's structure and bands, and the energy to peel it off the crystal", "method": {"name": "r²SCAN+rVV10", "program": "dft", "known_error": "Layers with moments or a Hubbard U are all but untested against measurement, and in our tests of r²SCAN+rVV10 on others its exfoliation energies lay within the wide scatter of measurements for three crystals and 35% under the one measurement for a fourth, and of gapless layers only graphene has been compared, whose work function it put 0.3 eV too low."}, "notes": ["The layer's values leave out spin–orbit coupling.", "The free layer keeps the order of spins that it has within the crystal, and no other was tried.", "r²SCAN can give a metal moments that the real one lacks, so the layer's may be false, and so may the bands that it has with them.", "The shortest contact between the crystal's layers is Se–Se.", "The layer was relaxed with about 14 Å of vacuum between its images, keeping its symmetry, and wasn't tested for distortions or unstable vibrations. Its cell is converged to about 0.3% by its stress, with any steps made between relaxations in fixed cells.", "The space group and the ground state are the bulk crystal's, as are the sizes of the errors in the later notes, though their warnings about the method hold for the layer too.", "The remaining notes are on the crystal's structure and ground state.", "Without a U, r²SCAN+rVV10 can turn an insulating sulfide or selenide with moments into a metal, as r²SCAN did GaV₄S₈ in our tests, though most such metals had no gap in HSE06 either.", "r²SCAN+rVV10 can give a metal moments that are too large, or that the real one lacks, and can choose the wrong order."], "values": {"exfoliation_energy_meV_per_Å2": 21.8, "exfoliation_energy_meV_per_atom": 82, "layer_band_gap_eV": 0.0, "layer_states_at_fermi_level_per_eV_per_atom": 0.38, "layer_work_function_eV": 6.13, "layer_magnetic_order": "ferromagnetic", "layer_net_moment_μB_per_formula_unit": 2.42, "layer_thickness_between_outermost_nuclei_Å": 3.2, "layer_strain_when_freed_percent": {"least": -1.7, "greatest": -1.2}, "layer_spacing_in_the_crystal_Å": 5.98, "shortest_contact_between_layers_Å": 3.55}, "structure": {"free_layer": {"layer_group_in_its_standard_setting": "p2/m11", "cell": {"a": 3.617, "b": 6.096, "gamma": 90.0}, "columns": ["element", "x", "y", "height_Å", "moment_within_its_sphere_μB"], "atoms": [["Cr", 0.0, 0.0, 0.0, 2.72], ["Hf", 0.5, 0.5, 0.0, 0.02], ["Se", 0.0, 0.677, -1.601, -0.09], ["Se", 0.5, 0.1493, -1.527, -0.12], ["Se", 0.5, 0.8507, 1.527, -0.12], ["Se", 0.0, 0.323, 1.601, -0.09]], "relaxed_in": "r²SCAN+rVV10"}, "bulk_crystal": {"cell": {"a": 6.199, "b": 3.66, "c": 5.985, "beta": 90.05}, "sites": [["Cr", "1a", 0, 0, 0], ["Hf", "1e", 0.5, 0.5, 0], ["Se", "2m", 0.3242, 0, 0.2618], ["Se", "2n", 0.1493, 0.5, 0.7528]], "relaxed_in": "r²SCAN+rVV10", "starting_structure": "a calculated one from the Alexandria database"}}, "ground_state": {"method": "r²SCAN+rVV10", "program": "dft", "energy_above_hull_meV_per_atom": 60, "magnetic_order": "ferromagnetic"}, "run_times": {"this_property": ["r²SCAN+rVV10 single point, 11 runs (6 atoms, spin-polarised): from 13 s (135 k-points, cell with vacuum) to 94 s (1,485 k-points) on 16 vCPUs (AMD EPYC), summing to 8.7 min.", "r²SCAN+rVV10 relaxation in a fixed cell, 4 runs (6 atoms, 135 k-points, spin-polarised, cell with vacuum, 4 steps): 19 to 25 s each on 16 vCPUs (AMD EPYC), summing to 88 s.", "r²SCAN+rVV10 single point with band energies (6 atoms, 135 k-points, bands at 182 k-points, spin-polarised, cell with vacuum): 25 s on 16 vCPUs (AMD EPYC).", "Together these used 2.8 vCPU-hours."]}}